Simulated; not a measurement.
{"series": "Wet etching by H₂O₂, as an oxidant, with 3 further water molecules: Ge(OH)–GeH₃, with SiH₃ or GeH₃ on the centre", "what_changes": "the number of GeH₃ groups on the centre", "about": "These values are gathered from the members' own records, and the series may have further members that aren't given here. A pair of members is compared in the methods that have both. The methods disagree on it if two put it in opposite orders, each by more than any stated margin, and it's otherwise too close to tell if one is within that margin. Signs are counted likewise. A percentage is null where the mean size is within the margin. Agreement between methods doesn't show that they're right.", "quantities": [{"quantity": "the free-energy barrier at 25 °C, in kJ/mol, as the largest rise from the separate reactants, their complex or an intermediate", "methods_and_checks": ["Each cluster is a free molecule, whose name gives the bond that breaks after a dash, or as atoms 1 and 2 of its SMILES, and one step's rate isn't a film's etch rate. The functionals' values are def2-TZVPD single points by PySCF 2.15.1, in SMD water unless another continuum is named, on B3LYP-D4's structures, which a learned potential proposed, and with B3LYP-D4's vibrations. Any CCSD(T) is Psi4 1.11's DLPNO, with MP2's correction to the basis limit and ωB97M-V's solvation. The separate reactants are the cluster alone, and the etchant with its waters, each at 1 mol/L but for water, which is pure. Every method's barrier is along the path whose top is the lowest found by ωB97M-V, though it may start from a minimum beside that path, and every method's highest free energy is on that same path, which needn't be the lowest by the other methods. These calculations missed their check against measurements. ωB97M-V's barriers are 13 kJ/mol (17%) off on average for molecules in water, and order 49 of 53 clearly different pairs rightly, but its differences are about as far off as the measured ones are large. Against films' etch rates it's 27 kJ/mol (30%) off for Si, Ge and their compounds, and 44 (54%) too low for metals' oxides. It orders only 24 of 35 clear pairs of films rightly, and wrongly makes nitride faster than silica in dilute HF, and Ge slower than Si in H₂O₂.", "In our oxidations by peroxides, ωB97M-V is on average 14 kJ/mol (about 12% of the barrier) above CCSD(T) at 100 highest saddles whose O–O is over 1.7 Å, by up to 49, but on average level with it at 292 shorter ones. So a barrier with a long O–O is probably too high, and its choice between two mechanisms with unlike O–O lengths is unreliable.", "The products' complex is the lowest oxidised form that was found, which may lie further steps beyond the last saddle."], "members": [{"member": "Ge(SiH₃)₂(OH)–GeH₃", "note": "Oxidation in one step. Its record lists a doubt.", "ωB97M-V": 149.0, "PBE0-D3(BJ)": 138.1, "LC-ωPBE-D3(BJ)": 169.3, "ωB97M-V in C-PCM": 147.2}, {"member": "Ge(GeH₃)(SiH₃)(OH)–GeH₃", "note": "Oxidation in one step. Its record lists a doubt.", "ωB97M-V": 149.2, "PBE0-D3(BJ)": 141.4, "LC-ωPBE-D3(BJ)": 172.5, "ωB97M-V in C-PCM": 153.5}, {"member": "Ge(GeH₃)₂(OH)–GeH₃", "note": "Oxidation in one step. Its record lists a doubt.", "ωB97M-V": 151.2, "PBE0-D3(BJ)": 143.2, "LC-ωPBE-D3(BJ)": 174.7, "ωB97M-V in C-PCM": 156.7}]}, {"quantity": "the path's highest free energy above the separate reactants at 25 °C, in kJ/mol", "methods_and_checks": ["Each cluster is a free molecule, whose name gives the bond that breaks after a dash, or as atoms 1 and 2 of its SMILES, and one step's rate isn't a film's etch rate. The functionals' values are def2-TZVPD single points by PySCF 2.15.1, in SMD water unless another continuum is named, on B3LYP-D4's structures, which a learned potential proposed, and with B3LYP-D4's vibrations. Any CCSD(T) is Psi4 1.11's DLPNO, with MP2's correction to the basis limit and ωB97M-V's solvation. The separate reactants are the cluster alone, and the etchant with its waters, each at 1 mol/L but for water, which is pure. Every method's barrier is along the path whose top is the lowest found by ωB97M-V, though it may start from a minimum beside that path, and every method's highest free energy is on that same path, which needn't be the lowest by the other methods. These calculations missed their check against measurements. ωB97M-V's barriers are 13 kJ/mol (17%) off on average for molecules in water, and order 49 of 53 clearly different pairs rightly, but its differences are about as far off as the measured ones are large. Against films' etch rates it's 27 kJ/mol (30%) off for Si, Ge and their compounds, and 44 (54%) too low for metals' oxides. It orders only 24 of 35 clear pairs of films rightly, and wrongly makes nitride faster than silica in dilute HF, and Ge slower than Si in H₂O₂.", "In our oxidations by peroxides, ωB97M-V is on average 14 kJ/mol (about 12% of the barrier) above CCSD(T) at 100 highest saddles whose O–O is over 1.7 Å, by up to 49, but on average level with it at 292 shorter ones. So a barrier with a long O–O is probably too high, and its choice between two mechanisms with unlike O–O lengths is unreliable.", "The products' complex is the lowest oxidised form that was found, which may lie further steps beyond the last saddle."], "members": [{"member": "Ge(SiH₃)₂(OH)–GeH₃", "ωB97M-V": 149.0, "PBE0-D3(BJ)": 138.1, "LC-ωPBE-D3(BJ)": 169.3, "ωB97M-V in C-PCM": 147.2}, {"member": "Ge(GeH₃)(SiH₃)(OH)–GeH₃", "ωB97M-V": 149.2, "PBE0-D3(BJ)": 141.4, "LC-ωPBE-D3(BJ)": 172.5, "ωB97M-V in C-PCM": 153.5}, {"member": "Ge(GeH₃)₂(OH)–GeH₃", "ωB97M-V": 151.2, "PBE0-D3(BJ)": 143.2, "LC-ωPBE-D3(BJ)": 174.7, "ωB97M-V in C-PCM": 156.7}]}, {"quantity": "the free energy of the whole reaction with the neutral reagent, between separate molecules with no explicit water at 25 °C, in kJ/mol", "methods_and_checks": ["Each cluster is a free molecule, whose name gives the bond that breaks after a dash, or as atoms 1 and 2 of its SMILES, and one step's rate isn't a film's etch rate. The functionals' values are def2-TZVPD single points by PySCF 2.15.1, in SMD water unless another continuum is named, on B3LYP-D4's structures, which a learned potential proposed, and with B3LYP-D4's vibrations. Any CCSD(T) is Psi4 1.11's DLPNO, with MP2's correction to the basis limit and ωB97M-V's solvation. The separate reactants are the cluster alone, and the etchant with its waters, each at 1 mol/L but for water, which is pure.", "Against eight measured equilibria, ωB97M-V's net reactions are 28 kJ/mol (109%) too favourable for the four in which HF replaces a borate's OH, and 6 (47%) off on average for the rest."], "members": [{"member": "Ge(SiH₃)₂(OH)–GeH₃", "ωB97M-V": -360.2, "PBE0-D3(BJ)": -342.3, "r²SCAN-D4": -353.4, "LC-ωPBE-D3(BJ)": -357.5, "CCSD(T)": -365.7, "ωB97M-V in C-PCM": -357.8}, {"member": "Ge(GeH₃)(SiH₃)(OH)–GeH₃", "ωB97M-V": -362.1, "PBE0-D3(BJ)": -344.4, "r²SCAN-D4": -355.4, "LC-ωPBE-D3(BJ)": -359.7, "CCSD(T)": -367.6, "ωB97M-V in C-PCM": -357.2}, {"member": "Ge(GeH₃)₂(OH)–GeH₃", "ωB97M-V": -363.9, "PBE0-D3(BJ)": -346.2, "r²SCAN-D4": -357.1, "LC-ωPBE-D3(BJ)": -361.5, "CCSD(T)": -368.8, "ωB97M-V in C-PCM": -358.4}], "agreement": {"margin": 4.0, "all methods": {"on_each_member's_sign": {"agree": 3, "disagree": 0}, "on_each_pair's_order": {"agree": 0, "disagree": 0, "too_close_to_tell": 3}}, "PBE0-D3(BJ) against ωB97M-V": {"on_each_member's_sign": {"agree": 3, "disagree": 0}, "on_each_pair's_order": {"agree": 0, "disagree": 0, "too_close_to_tell": 3}, "mean_difference": 17.8, "mean_absolute_difference_as_percent_of_the_mean_size": 4.9, "mean_absolute_difference_in_changes_between_members_as_percent_of_their_mean_size": null}, "r²SCAN-D4 against ωB97M-V": {"on_each_member's_sign": {"agree": 3, "disagree": 0}, "on_each_pair's_order": {"agree": 0, "disagree": 0, "too_close_to_tell": 3}, "mean_difference": 6.77, "mean_absolute_difference_as_percent_of_the_mean_size": 1.9, "mean_absolute_difference_in_changes_between_members_as_percent_of_their_mean_size": null}, "LC-ωPBE-D3(BJ) against ωB97M-V": {"on_each_member's_sign": {"agree": 3, "disagree": 0}, "on_each_pair's_order": {"agree": 0, "disagree": 0, "too_close_to_tell": 3}, "mean_difference": 2.5, "mean_absolute_difference_as_percent_of_the_mean_size": 0.7, "mean_absolute_difference_in_changes_between_members_as_percent_of_their_mean_size": null}, "CCSD(T) against ωB97M-V": {"on_each_member's_sign": {"agree": 3, "disagree": 0}, "on_each_pair's_order": {"agree": 0, "disagree": 0, "too_close_to_tell": 3}, "mean_difference": -5.3, "mean_absolute_difference_as_percent_of_the_mean_size": 1.5, "mean_absolute_difference_in_changes_between_members_as_percent_of_their_mean_size": null}, "ωB97M-V in C-PCM against ωB97M-V": {"on_each_member's_sign": {"agree": 3, "disagree": 0}, "on_each_pair's_order": {"agree": 0, "disagree": 0, "too_close_to_tell": 3}, "mean_difference": 4.27, "mean_absolute_difference_as_percent_of_the_mean_size": 1.2, "mean_absolute_difference_in_changes_between_members_as_percent_of_their_mean_size": null}}}]}